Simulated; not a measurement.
{"formula": "MnWO4", "space_group": "P2/c", "property": "relaxed structure and ground state", "method": {"name": "PBE0", "program": "dft", "in_general": "The crystal is relaxed with density functional theory in a plane-wave PAW code, using PBE0, a hybrid functional with a quarter of exact exchange, with spin. DFT starts from a learned potential's guess (PET-MAD or PET-OMat) where that lies near the starting structure, and from the starting structure too where the guess goes far. A few collinear magnetic orders are tried wherever a moment survives, and the relaxation keeps the starting symmetry unless such an order lowers it. All this is at 0 K, for perfectly ordered crystals, without zero-point energy, spin–orbit coupling, a Hubbard U or long-range dispersion forces. Here r²SCAN relaxes each crystal first and searches its magnetic orders. PBE0 then relaxes it again on a coarser k-mesh, and its energy is corrected to the usual mesh by the change that r²SCAN shows between the two. In HSE06, where we tested it, that leaves an error of about 2 meV per atom in an insulator, and up to 20 in a metal. Where both functionals give a crystal no moments and a gap of over 0.15 eV, and r²SCAN shows that the coarser mesh displaces its structure, that is corrected in the same way."}, "values": {"volume_Å3_per_atom": 11.59, "density_g_per_cm3": 7.23, "formation_energy_eV_per_atom": -2.175, "band_gap_eV": 4.29, "least_direct_gap_eV": 4.39, "magnetic_order": "antiferromagnetic", "net_spin_moment_μB_per_formula_unit": 0.0, "largest_atomic_spin_moment_μB": 4.2}, "structure": {"cell": {"a": 4.825, "b": 5.788, "c": 4.981, "beta": 91.12}, "sites": [["Mn", "2e", 0, 0.1849, 0.25], ["W", "2f", 0.5, 0.6796, 0.25], ["O", "4g", 0.2497, 0.1288, 0.6057], ["O", "4g", 0.291, 0.3972, 0.0571]], "relaxed_in": "PBE0", "starting_structure": "a measured one from the Crystallography Open Database", "before_relaxation": {"space_group": "P2/c", "cell": {"a": 4.828, "b": 5.761, "c": 4.997, "beta": 91.14}, "sites": [["Mn", "2e", 0, 0.1849, 0.25], ["W", "2f", 0.5, 0.68, 0.25], ["O", "4g", 0.25, 0.125, 0.608], ["O", "4g", 0.289, 0.398, 0.059]]}}, "measured": ["Measured at an unlisted temperature: a = 4.828 Å, b = 5.761 Å, c = 4.997 Å and β = 91.14° (Zeitschrift für Kristallographie 207, 193, 1993; COD 9013908). The relaxed volume is 0.1% larger. In the measured cell, the relaxed fractional coordinates put every atom within 0.03 Å of its measured place."], "notes_on_the_results": {"notes": ["Relaxed MnWO₄: space group P2/c, 12 atoms in the primitive cell, 11.59 Å³ per atom, 7.23 g/cm³", "Neighbours: Mn has 6 O (2 at 2.11, 2 at 2.15 and 2 at 2.30 Å) [MnO₆ octahedron, angles 76 to 109°]. W has 6 O (2 at 1.78, 2 at 1.90 and 2 at 2.14 Å) [WO₆ octahedron, uneven bonds, angles 73 to 103°]. O1 has 1 W at 1.78 Å and 2 Mn at 2.15 and 2.30 Å. O2 has 2 W at 1.90 and 2.14 Å and 1 Mn at 2.11 Å. The shortest W–W distance is 3.24 Å, Mn–Mn 3.28 Å and Mn–W 3.52 Å.", "Formation energy: −2.175 eV per atom, from antiferromagnetic δ-Mn (space group Im-3m, not its usual form), bcc W (space group Im-3m) and O₂ molecules.", "Magnetism: antiferromagnetic, with no net moment. Spins are parallel out to 4.42 Å, and opposed in all of the Mn–Mn pairs at 4.83 Å and in none at 4.98 Å. The spins form alternating (100) layers, 4.8 Å apart. The moments within atomic spheres, whose radii are about 0.4 of each atom's shortest bond and so grow with it, are Mn ±4.20 μB. r²SCAN searched the magnetic orders from 12 collinear starts, and its best with opposed spins was then relaxed in PBE0, as were parallel spins. In PBE0 it lies 9.0 meV per Mn below them. In r²SCAN itself, the best order with opposed spins lies 22 meV per Mn below parallel spins.", "r²SCAN had relaxed the crystal to 11.40 Å³ per atom.", "Band gap (PBE0): 4.29 eV, indirect. The least direct gap is 4.39 eV. That is in the zone of the magnetic cell, which is twice as large as the crystal's primitive cell and folds its bands. On this structure r²SCAN's gap is 2.17 eV, and its least direct gap is 2.25 eV."]}, "run_times": {"this_calculation": ["r²SCAN single point, 17 runs (spin-polarised): from 13 s (12 atoms, 48 k-points, light settings) to 47 s (12 atoms, 48 k-points) on 4 vCPUs (Intel Xeon), summing to 7.0 min.", "r²SCAN single point, 9 runs (spin-polarised): from 6 s (24 atoms, 24 k-points, light settings) to 69 s (24 atoms, 144 k-points) on 16 vCPUs (Intel Xeon), summing to 4.5 min.", "r²SCAN relaxation, 2 runs (spin-polarised): 37 s (12 atoms, 72 k-points, 9 steps) and 2.3 min (24 atoms, 36 k-points, 5 steps) on 16 vCPUs (Intel Xeon).", "PBE0 single point, 4 runs (spin-polarised): from 2.7 min (12 atoms, 48 k-points) to 9.4 min (24 atoms, 24 k-points) on 16 vCPUs (Intel Xeon), summing to 23 min.", "PBEsol+U single point, 2 runs (spin-polarised): 5 s (12 atoms, 3×3×3 k-mesh) and 23 s (24 atoms, 12 k-points) on 4 vCPUs (Intel Xeon).", "PBE0 relaxation, 2 runs (spin-polarised): 3.9 min (12 atoms, 48 k-points, 6 steps) and 35 min (24 atoms, 24 k-points, 7 steps) on 16 vCPUs (Intel Xeon).", "r²SCAN single point with band energies, 3 runs (24 atoms, 144 k-points, spin-polarised): from 60 s (bands at 20 k-points) to 1.7 min (bands at 94 k-points) on 16 vCPUs (Intel Xeon), summing to 4.0 min.", "PBE0 single point with band energies (24 atoms, 30 k-points, bands at 6 k-points, spin-polarised): 11 min on 16 vCPUs (Intel Xeon).", "Together these used 23 vCPU-hours."]}}